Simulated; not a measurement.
{"formula": "Sc6FeTe2", "space_group": "P-62m", "property": "plasma frequency and Fermi velocity", "method": {"name": "r²SCAN", "program": "The DFT code and BoltzTraP2 26.3.1", "known_error": "In our tests on 28 metals, its plasma frequencies missed the measured ones by 13% in the median and were mostly too high, most of all in the magnets Fe and FeSn, at 1.7 and 2.6 times the measured."}, "notes": ["BoltzTraP2 interpolated the bands from 108 irreducible k-points. The sums over the Fermi surface are at 300 K, without spin–orbit coupling. The plasma frequency is Drude's, unscreened. All electrons are taken to have one mean free path λ, which isn't calculated. Correlations that make electrons heavier are left out.", "These are the figures of the magnetic order that is given, and can change much with that order.", "The remaining notes are on the crystal's structure and ground state.", "r²SCAN can give a metal moments that are too large, or that the real one lacks, and can choose the wrong order."], "structure": {"cell": {"a": 7.71, "c": 3.853}, "sites": [["Sc", "3f", 0.3905, 0, 0], ["Sc", "3g", 0.7645, 0, 0.5], ["Fe", "1a", 0, 0, 0], ["Te", "2d", "1/3", "2/3", 0.5]], "relaxed_in": "r²SCAN", "starting_structure": "a calculated one from the Materials Project"}, "values": {"plasma_frequency_eV": 1.96, "rms_fermi_velocity_1e5_m_per_s": 1.91, "resistivity_times_mean_free_path_1e-16_ohm_m2": 27.7, "lowest_plasma_frequency_eV": 1.47, "highest_plasma_frequency_eV": 2.69, "resistivity_times_mean_free_path_along_best_axis_1e-16_ohm_m2": 16.4, "resistivity_times_mean_free_path_along_worst_axis_1e-16_ohm_m2": 42.5, "spin_polarisation_of_current_percent": 17}, "ground_state": {"method": "r²SCAN", "program": "dft", "energy_above_hull_meV_per_atom": 0, "magnetic_order": "ferromagnetic"}, "notes_on_the_results": {"notes": ["The plasma frequency is 1.47 eV in the ab plane and 2.69 along c, with a root mean square of 1.96.", "The resistivity times λ is 42.5 × 10⁻¹⁶ Ω m² in the ab plane and 16.4 along c, with a harmonic mean of 27.7.", "The mean plasma frequency is 1.50 eV for the majority spin and 1.26 eV for the minority spin, which add in squares. In these sums the two spins have 0.41 and 0.48 states per eV and atom, with root-mean-square velocities of 2.15 and 1.68 × 10⁵ m/s. With one relaxation time, the current's spin polarisation is 17%, in favour of the majority spin."]}, "run_times": {"this_property": ["r²SCAN single point with band energies, 3 runs (9 atoms, 624 k-points, spin-polarised): from 44 s (bands at 108 k-points) to 50 s (bands at 320 k-points) on 16 vCPUs (AMD EPYC), summing to 2.3 min.", "BoltzTraP2, band interpolation and Boltzmann transport, 2 runs (9 atoms, 12 bands): 4 s (49 irreducible k-points) and 4 s (108 irreducible k-points) on 4 vCPUs (AMD EPYC).", "Together these used 38 vCPU-minutes."]}}